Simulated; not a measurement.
{"formula": "Ti2PdCu", "space_group": "I4/mmm", "property": "orbital make-up of the electronic states", "method": {"name": "r²SCAN, with Löwdin's projections of the states", "program": "our DFT code", "known_error": "In our tests on 61 crystals, our DFT code and VASP agreed within 0.05 eV on a centre and 1 point on a share nine times in ten, but another choice of orbitals often changes a share by 10 to 60% of itself, and typically moves a centre by 0.1 eV, or by 0.3 for an early metal's d and 0.7 for a metal's p."}, "notes": ["Our DFT code projects the states on free atoms' orbitals, made orthogonal by Löwdin's method, and our own script averages over energy, so counts and shares are approximate.", "A shell's centre is the mean energy of the middle 80% of its filled states, over all its element's atoms, and its marks are the means around their 10% and 90% points. Its count includes its share of the bonds, so a formally empty shell has one too.", "Energies are from the Fermi level, and states are counted down to −12 eV, or −17 for Ti 3d. A shell may have gaps between its marks, so its centre is a mean and needn't be a level. Weight in a distant band can pull a mark far out, and the centre too.", "Densities of states are of both spins, and are converged to about 5%, except beside narrow peaks and in dips. Those at the Fermi level are averaged over about 0.1 eV, so beside a steep edge they take in its tail.", "The rest of the states lies in shells that aren't named, such as most elements' outer s, or in no orbital, as between the atoms. Most metals' empty p shells aren't projected on, so their neighbours' counts and shares take in part of that weight.", "The remaining notes are on the crystal's structure and ground state.", "r²SCAN can give a metal moments that are too large, or that the real one lacks, and can choose the wrong order."], "values": {"filled_shells": {"Ti 3d": {"electrons_per_atom": 2.9, "centre_eV": -1.68, "lower_mark_eV": -4.5, "upper_mark_eV": -0.2}, "Pd 4d": {"electrons_per_atom": 9.2, "centre_eV": -3.91, "lower_mark_eV": -4.9, "upper_mark_eV": -2.3}, "Cu 3d": {"electrons_per_atom": 9.7, "centre_eV": -3.33, "lower_mark_eV": -4.4, "upper_mark_eV": -2.4}}, "states_at_the_fermi_level_per_eV_per_atom": 0.74, "mean_states_per_eV_per_atom_in_ranges_from_the_fermi_level": {"−1.5 to 0 eV": 0.86, "−0.3 to 0 eV": 0.86, "0 to 0.3 eV": 0.79, "0 to 1.5 eV": 0.96}, "shares_at_the_fermi_level_percent": {"Ti 3d": 70, "Pd 4d": 9, "Cu 3d": 5, "the rest": 16}, "states_at_the_fermi_level_per_eV_per_atom_of_its_element": {"Ti 3d": 1.04, "Pd 4d": 0.26, "Cu 3d": 0.15}}, "structure": {"cell": {"a": 3.887, "c": 7.832}, "sites": [["Ti", "4d", 0, 0.5, 0.25], ["Pd", "2a", 0, 0, 0], ["Cu", "2b", 0, 0, 0.5]], "relaxed_in": "r²SCAN", "starting_structure": "a calculated one from the Alexandria database"}, "ground_state": {"method": "r²SCAN", "program": "our DFT code", "energy_above_hull_meV_per_atom": 80, "magnetic_order": "antiferromagnetic"}, "notes_on_the_results": {"notes": ["Within 1.5 eV of the Fermi level the density of states, per eV and atom and averaged over about 0.1 eV, is highest (1.26) at +0.85 eV. Within 1.5 eV of the Fermi level it is lowest (0.63) at the upper end of that range."]}, "run_times": {"this_property": ["Our DFT code, r²SCAN single point with density of states (8 atoms, 405 k-points, 2,601-point k-mesh for the density of states, spin-polarised): 26 s on 16 vCPUs (Intel Xeon)."]}}